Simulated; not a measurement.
{"formula": "Ni5Zn2As", "space_group": "I4/mmm", "property": "optical response and colour of a metal", "method": {"name": "r²SCAN", "program": "dft", "known_error": "In our tests on 21 metals, its reflectance near 633 nm missed the measured one by 4 percentage points in the median, but by 19 to 28 in copper, TiN and AuAl₂, and in an earlier test by 38 in VN."}, "notes": ["The spectrum is that of independent particles, without local fields or spin–orbit coupling. The free electrons' damping isn't calculated, but taken as 0.1 eV. The transitions between bands are smeared by 0.1 eV, and their lifetimes, which would smooth peaks and dips, are left out.", "A reflectance is a flat surface's at normal incidence, and the colour is that of its mirror reflection in daylight. They and ε are means over polarisations. The film is free-standing and has that mean ε, and the sunlight is AM1.5G. The sphere is far smaller than the wavelength, and a value for a range is a mean over photon energy.", "The lowest plasmon is taken as the first energy at which ε₁ rises through zero with an ε₂ under 2, or under 5 if that zero is sharp. The strongest peak of energy loss can lie far higher. Over 8 eV ε₁ often grazes zero, so the plasmon can be many eV wide, and another zero could have counted. Its energy hasn't been tested against measurement."], "structure": {"cell": {"a": 3.629, "c": 13.839}, "sites": [["Ni", "2a", 0, 0, 0], ["Ni", "8g", 0, 0.5, 0.1226], ["Zn", "4e", 0, 0, 0.2463], ["As", "2b", 0, 0, 0.5]], "relaxed_in": "r²SCAN", "starting_structure": "a calculated one from the Alexandria database"}, "values": {"unscreened_plasma_energy_of_free_electrons_eV": 4.12, "least_unscreened_plasma_energy_over_polarisations_eV": 3.98, "polarisation_of_plasmon_and_onset": "none, as they are those of the mean ε", "lowest_plasmon_eV": 17.21, "interband_onset_eV": null, "reflectance_percent": {"450 nm": 47, "550 nm": 59, "633 nm": 65, "650 nm": 66}, "permittivity_at_633_nm": {"ε1": -10, "ε2": 18}, "interband_ε2": {"0.5 eV": 53, "0.75 eV": 50, "1 eV": 46, "1.25 eV": 44, "1.5 eV": 34, "2 eV": 17, "3 eV": 9.0, "5 eV": 8.1}, "plasmonic_quality_−ε1/ε2_at_633_nm": 0.56, "colour_CIELAB": {"L*": 81, "a*": 1, "b*": 12, "C*": 12}, "sunlight_absorbed_by_an_opaque_piece_percent": 37, "daylight_through_a_10_nm_film_percent": 29, "width_of_hyperbolic_range_eV": 0.0, "absorption_of_a_small_sphere_in_water_um2_per_um3": {"400 to 700 nm": 21, "700 to 1350 nm": 3.7}, "mean_interband_ε2_from_800_to_2500_nm": 45}, "ground_state": {"method": "r²SCAN", "program": "dft", "energy_above_hull_meV_per_atom": 53, "magnetic_order": "none"}, "notes_on_the_results": {"notes": ["The free electrons' plasma energy is 4.12 eV (4.0 across c and 4.4 along c). The mean ε₁ first rises through zero at 3.02 eV, but with an ε₂ of 9.1 that is too damped to count as a plasmon. The lowest zero that is sharp, or has little loss, is the plasmon at 17.21 eV.", "Up to 8 eV, the mean ε₂ of the transitions between bands has a local peak of 12 at 4.3 eV. It is already over 1 at 0.3 eV, the lowest energy that is looked at, so no onset is given. A clear window, in which it stays under 1 just above the plasmon, is looked for only where the plasmon lies under 5 eV.", "At 633 nm, depending on the polarisation, it reflects 62% across c and 70% along c, a contrast of 7 points by the unrounded values.", "The absorption of a small sphere of it in water has no strong, clear peak between 0.5 and 5 eV, but rises to 65 μm² per μm³ by 5 eV. The sphere's plasmon needs ε₁ near −3.5 and a small ε₂.", "From 2.88 eV to 3.85 eV, ε₁ is negative for one polarisation and positive for another, and that is the widest of several such stretches. But to count as hyperbolic it has to be larger in size than ε₂ in both, and no such range is 0.05 eV wide. Within that stretch it comes nearest at 3.10 eV, where ε is 1.5 + 9.2i across c and −1.6 + 9.1i along c."]}, "run_times": {"this_property": ["r²SCAN single point with independent-particle optics (8 atoms, 800 k-points, 400-point k-mesh for the optics, 122 bands, k·p interpolation between the k-points): 80 s on 4 vCPUs (AMD EPYC)."]}}